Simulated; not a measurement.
{"formula": "LiBC", "space_group": "P6_3/mmc", "property": "infrared spectrum", "method": {"name": "r²SCAN, from the harmonic vibrations at Γ and the Born charges", "program": "dft", "known_error": "In our tests of r²SCAN on 200 measured infrared and Raman lines of 41 crystals, half of the frequencies were within 1.6% and nine in ten within 7%, soft ones worst, but no intensity was compared with a measurement."}, "notes": ["By symmetry, the optical modes are 2E2g, seen in Raman spectra alone; 2A2u + 2E1u, seen in infrared spectra alone; and 2B1g + B2u + E2u, seen in neither.", "The lines are at their harmonic, transverse frequencies. Stability away from Γ wasn't calculated. Intensities are areas, averaged over directions and for a mole of the formula as it's written. A relative one has the largest as 100, and is null where symmetry forbids the line. Brackets give the direction of the field that is absorbed. Only the main shares of the kinetic energy are given."], "structure": {"cell": {"a": 2.74, "c": 7.003}, "sites": [["Li", "2a", 0, 0, 0], ["B", "2c", "1/3", "2/3", 0.25], ["C", "2d", "1/3", "2/3", 0.75]], "relaxed_in": "r²SCAN", "starting_structure": "a calculated one from the Materials Project"}, "values": {"infrared_active_lines": 4, "strongest_line_cm-1": 1175, "its_intensity_km_per_mol": 2492, "total_intensity_km_per_mol": 3299, "highest_polar_longitudinal_frequency_cm-1": 1277, "lines": [{"frequency_cm-1": 178, "symmetry": "E2g", "relative_intensity": null, "raman_active": true, "kinetic_energy": "C 53%, B 47%"}, {"frequency_cm-1": 308, "symmetry": "B1g", "relative_intensity": null, "raman_active": false, "kinetic_energy": "C 56%, B 44%"}, {"frequency_cm-1": 309, "symmetry": "E2u", "relative_intensity": null, "raman_active": false, "kinetic_energy": "Li 100%"}, {"frequency_cm-1": 359, "symmetry": "E1u (⊥ c)", "relative_intensity": 10, "raman_active": false, "kinetic_energy": "Li 77%"}, {"frequency_cm-1": 403, "symmetry": "A2u (∥ c)", "relative_intensity": 19, "raman_active": false, "kinetic_energy": "Li 74%, C 23%"}, {"frequency_cm-1": 525, "symmetry": "B2u", "relative_intensity": null, "raman_active": false, "kinetic_energy": "Li 100%"}, {"frequency_cm-1": 822, "symmetry": "A2u (∥ c)", "relative_intensity": 3, "raman_active": false, "kinetic_energy": "B 60%, C 36%"}, {"frequency_cm-1": 843, "symmetry": "B1g", "relative_intensity": null, "raman_active": false, "kinetic_energy": "B 56%, C 44%"}, {"frequency_cm-1": 1175, "symmetry": "E1u (⊥ c)", "relative_intensity": 100, "raman_active": false, "kinetic_energy": "B 53%, C 47%", "motion": "stretches B–C"}, {"frequency_cm-1": 1183, "symmetry": "E2g", "relative_intensity": null, "raman_active": true, "kinetic_energy": "B 53%, C 47%", "motion": "stretches B–C"}]}, "measured": ["The measured highest infrared-active phonon that isn't an LO mode is 1174 cm⁻¹, at room temperature, by infrared reflectivity, on a pressed powder pellet (Hlinka et al., arXiv:cond-mat/0309066, 2003).", "A measured frequency includes anharmonicity, which a harmonic one leaves out, and a mode that the measurement doesn't see can lie higher."], "ground_state": {"method": "r²SCAN", "program": "dft", "energy_above_hull_meV_per_atom": 0, "magnetic_order": "none"}, "notes_on_the_results": {"notes": ["Only a few kinds of bond are examined in naming a mode's motion, so it may also stretch others. The measured lines, matched by symmetry and order, are as quoted by An et al. (arXiv:cond-mat/0209256).", "The Born charges, as means over directions and each element's atoms, are 1.02 for Li, 1.66 for B and −2.68 for C. A line's dipole needn't follow from the mean Born charges, since their principal values run from 0.81 to 1.43 for Li, from 0.33 to 2.32 for B and from −3.13 to −1.76 for C.", "The remaining notes are on the crystal's structure and ground state.", "At its size, the gap in r²SCAN is typically 20 to 40% too narrow, by our tests, and can be under half the real one."]}, "run_times": {"this_property": ["r²SCAN DFPT Γ-point phonons, permittivity and Born charges with their ground state (6 atoms, 400 k-points, 1,176-point k-mesh for the density and further k-points of its own for the field's response): 60 s on 4 vCPUs (Intel Xeon)."]}}